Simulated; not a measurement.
{"title": "Ligand's decomposition on a metal, on bare Ru(0001): first NMe₂ is adsorbed alone; and in this step it breaks at its C–H bond", "sort": "ligand's decomposition on a metal", "process": "Steps of this sort occur in chemical vapour and atomic layer deposition. These molecules and this surface are one of many combinations that were calculated for comparison, and need not be a working process.", "equation": "NMe₂* → MeN=CH₂* + H*", "notation": "A star marks what is bound to the surface.", "surface": "bare Ru(0001), carrying the product of HNMe₂ → NMe₂* + H", "molecules": ["HNMe₂, dimethylamine"], "series": [{"series": "on several surfaces: first NMe₂ is adsorbed alone; and in this step it breaks at its C–H bond", "what_changes": "the surface", "here": "bare Ru(0001)"}, {"series": "on bare Ru(0001): first L is adsorbed alone; and in this step it breaks at its C–H bond", "what_changes": "the ligand L", "here": "NMe₂"}], "method": {"slab": "The slab was cut from the bulk crystal, with 4 atomic layers. The lowest 2 are held at the bulk's places. The cell has r²SCAN+rVV10's own lattice constants. For this record DFT relaxed all but the 32 held atoms of the slab's 73 (Ru₆₄C₂H₆N), in a periodic cell of 10.79 by 10.79 Å at 120° (1.01 nm²) that is 22.5 Å high.", "dft": "Plane-wave PAW DFT in our DFT code, with a cutoff of 510 eV (around which the plane waves fade out), a 3×3 mesh of k-points shifted from Γ by 0.5 and 0.5 of a step, Gaussian smearing of 0.2 eV and a dipole correction. Structures were converged on r²SCAN+rVV10's own forces, to 0.03 eV/Å unless a doubt says otherwise, by our optimiser, in which a learned potential only chooses the next point. Each energy is then a single point with a search for lower electronic states, magnetic ones included. The values in rev-vdW-DF2 and RPBE are such single points on r²SCAN+rVV10's structures, and not those methods' own minima or saddles. RPBE has no dispersion term, so can put a state that dispersion binds, as it does a large adsorbed molecule, far too high.", "search": "Paths were searched with the potential PET-MAD (PET-MAD-S 1.6, learned from r²SCAN without spin), with D3(BJ) added. From 9 choices of reacting atoms it relaxed 199 poses with the bonds half made, tried to climb from 11 of them to saddles, and drove the bonds from 20 other starts, and found 29 paths, repeats included. The choices were of these sorts: with the ligand's H brought to a Ru atom bonded to nine Ru; with the ligand's H brought to a Ru atom bonded to one N and nine Ru. A second learned potential made 137 further searches for saddles. 9 of the lowest paths were then tried in DFT. The record gives one that runs downhill from the gas if there is one, and otherwise the lowest, preferring those without side reactions. Each saddle has a negative curvature in DFT, and was followed down on both sides. A lower path, or another reaction altogether, may exist.", "zero_point_terms": "They are harmonic, from the vibrations of 11 atoms at and around the reacting bonds, with all the others held. Each is for r²SCAN+rVV10's own states, and needn't suit a method whose value is between others.", "warnings": "The optimiser's points go through the program's interface for dynamics, which can warn of a trajectory's energy whenever the search jumps to an unrelated structure. A real change of electronic state at a given structure shows against its single point, and is then listed as a doubt."}, "known_errors": ["This sort of step passed our check against measurements. Against 3 measured barriers to breaking a C–H bond of an alkyl or of formate, on Cu and Al, with zero-point terms added, r²SCAN+rVV10 was off by 0.17 eV on average (16% of their mean size), and too low in each. On the same structures the error was 0.20 eV (19%) in rev-vdW-DF2, 0.23 eV (22%) in RPBE. Of 2 differences over 0.3 eV between those cases, r²SCAN+rVV10 had the right sign in 2, and was off by 0.21 eV (30%) on average. One reference rests on a desorption peak with an assumed prefactor, and no other bond or metal was checked.", "In 97 random steps of this kind, searched with one potential, a second search with twice the tries found a path more than 0.1 eV lower, or one with no barrier, in 16, where barriers averaged 0.9 eV. Three slower ones hadn't ended, and neither search can find a mechanism that wasn't among its routes.", "On our structures, mostly of non-metals, VASP's single points repeated 133 of r²SCAN+rVV10's barriers to 0.008 eV on average (1% of their mean size), and 159 reaction energies to 0.012 eV (1%). A finer k-mesh moved such values by under 0.01 eV on average (under 1%), and by 0.17 eV at most.", "Energies are electronic ones, extrapolated to no smearing, with no zero-point, thermal or entropy terms and no spin–orbit coupling. They hold for this slab and coverage, and the slab's size wasn't varied for this case."], "reacting_bonds": {"site_and_mechanism": "with the ligand's H brought to a Ru atom bonded to one N and nine Ru (as the search began, since a pair that it drew together doesn't meet on the path)", "bonds_to_break": ["C65–H68"], "pairs_that_the_search_drew_together": ["H68–Ru54"], "bonds_free_to_break_or_stay": ["N66–Ru54", "N66–Ru55"]}, "outcome": "One saddle was found on the path.", "values": [{"quantity": "barrier", "definition": "The energy of the saddle less that of the surface before the step.", "eV": {"r²SCAN+rVV10": 0.44, "rev-vdW-DF2": 0.41, "RPBE": 0.45}, "agreement": "The slab's 2 methods with dispersion span 0.03 eV, or 7% of r²SCAN+rVV10's value.", "zero_point_term_to_add_eV": {"r²SCAN+rVV10": -0.13}}, {"quantity": "reverse barrier", "definition": "The energy of the saddle less that of the path's end.", "eV": {"r²SCAN+rVV10": 0.77, "rev-vdW-DF2": 0.73, "RPBE": 0.69}, "agreement": "The slab's 2 methods with dispersion span 0.04 eV, or 5% of r²SCAN+rVV10's value.", "zero_point_term_to_add_eV": {"r²SCAN+rVV10": -0.01}}, {"quantity": "reaction energy", "definition": "The energy of the path's end less that of the surface before the step. It's negative where the step releases energy. The product is the minimum in which this path ends, and may not be the lowest.", "eV": {"r²SCAN+rVV10": -0.33, "rev-vdW-DF2": -0.32, "RPBE": -0.23}, "agreement": "The slab's 2 methods with dispersion agree on the sign, and span 0.01 eV, or 3% of r²SCAN+rVV10's value. RPBE, without dispersion, has the same sign as r²SCAN+rVV10.", "zero_point_term_to_add_eV": {"r²SCAN+rVV10": -0.12}}], "rate_constants": {"about": "log₁₀ of rates in s⁻¹ over one saddle at one site, by harmonic transition-state theory. Each takes its method's energies, and r²SCAN+rVV10's quantum vibrations of the atoms that the zero-point terms cover, with those under 50 cm⁻¹ raised to that. The spread is that of the methods with dispersion. It isn't the whole error, since tunnelling, other paths, anharmonic motion and the other atoms' entropy are left out. None is given where a barrier is too low for the theory, or from a molecule that the method binds by under 3kT. They haven't been checked against measurements, and aren't rates of growth or etching.", "tables": [{"of": "From the surface before the step over the saddle.", "rates": [{"celsius": 100, "log10_per_second": {"r²SCAN+rVV10": 8.4, "rev-vdW-DF2": 8.9, "RPBE": 8.2}, "spread_in_decades": 0.5}, {"celsius": 200, "log10_per_second": {"r²SCAN+rVV10": 9.4, "rev-vdW-DF2": 9.7, "RPBE": 9.2}, "spread_in_decades": 0.3}, {"celsius": 300, "log10_per_second": {"r²SCAN+rVV10": 10.0, "rev-vdW-DF2": 10.3, "RPBE": 9.9}, "spread_in_decades": 0.3}, {"celsius": 400, "log10_per_second": {"r²SCAN+rVV10": 10.5, "rev-vdW-DF2": 10.7, "RPBE": 10.3}, "spread_in_decades": 0.2}]}, {"of": "Backwards from the path's end over the saddle.", "rates": [{"celsius": 100, "log10_per_second": {"r²SCAN+rVV10": 2.8, "rev-vdW-DF2": 3.4, "RPBE": 3.9}, "spread_in_decades": 0.6}, {"celsius": 200, "log10_per_second": {"r²SCAN+rVV10": 5.1, "rev-vdW-DF2": 5.5, "RPBE": 5.9}, "spread_in_decades": 0.4}, {"celsius": 300, "log10_per_second": {"r²SCAN+rVV10": 6.6, "rev-vdW-DF2": 6.9, "RPBE": 7.3}, "spread_in_decades": 0.3}, {"celsius": 400, "log10_per_second": {"r²SCAN+rVV10": 7.6, "rev-vdW-DF2": 7.9, "RPBE": 8.2}, "spread_in_decades": 0.3}]}]}, "notes": ["A separate search over sites and conformers found no product of this equation alone that lies more than 0.05 eV below this path's."], "states": {"about": "All of these are r²SCAN+rVV10's, unless a key names another method. An atom's number is its place in the cell, and a bonded neighbour is any atom within about 1.3 times the sum of the covalent radii, which at a saddle can be a mere contact. Energies count from the surface before the step, with any arriving gas far away. An imaginary wavenumber is from DFT's curvature along a direction that the optimiser's model gave, so its size is a lower limit. A d band's centre is taken from 10 eV below the Fermi level to 5 eV above. The dipole is the whole cell's, and is positive where its positive end is on top.", "in_order": [{"state": "the surface before the step", "is": "a minimum", "energy_eV": 0.0, "lengths_Å": {"C65–H68": 1.11, "H68–Ru54": 3.2, "N66–Ru54": 2.13, "N66–Ru55": 2.13}, "bonded_neighbours_Å": {"Ru54": "N66 2.13, 9 Ru at 2.60 to 2.75", "Ru55": "N66 2.13, 9 Ru at 2.60 to 2.75", "C65": "H69 1.10, H70 1.10, H68 1.11, N66 1.46", "N66": "C65 1.46, C67 1.46, Ru54 2.13, Ru55 2.13", "H68": "C65 1.11"}, "bader_charges_e": {"Ru54": 0.14, "Ru55": 0.14, "C65": 0.36, "N66": -1.05, "H68": -0.04}, "work_function_eV": 4.29, "d_band_centres_from_the_fermi_level_eV": {"Ru54": -1.67, "Ru55": -1.68}, "dipole_e_Å": 0.49}, {"state": "the path's start", "is": "a minimum", "energy_eV": 0.0, "lengths_Å": {"C65–H68": 1.11, "H68–Ru54": 3.19, "N66–Ru54": 2.13, "N66–Ru55": 2.13}}, {"state": "the saddle", "is": "a saddle", "energy_eV": 0.44, "lengths_Å": {"C65–H68": 1.49, "H68–Ru54": 3.33, "N66–Ru54": 2.11, "N66–Ru55": 2.1}, "imaginary_wavenumber_per_cm": 876, "bonded_neighbours_Å": {"Ru54": "N66 2.11, 9 Ru at 2.61 to 2.76", "Ru55": "N66 2.10, 9 Ru at 2.60 to 2.75", "C65": "H70 1.10, H69 1.10, N66 1.45, Ru50 2.24", "N66": "C65 1.45, C67 1.47, Ru55 2.10, Ru54 2.11", "H68": "Ru50 1.64"}, "bader_charges_e": {"Ru54": 0.15, "Ru55": 0.15, "C65": 0.21, "N66": -1.05, "H68": -0.01}, "work_function_eV": 4.37, "dipole_e_Å": 0.45, "other_bonds_since_the_reactants": "Ru50–C65 and Ru50–H68 formed"}, {"state": "the path's end", "is": "a minimum", "energy_eV": -0.33, "lengths_Å": {"C65–H68": 2.6, "H68–Ru54": 4.27, "N66–Ru54": 2.09, "N66–Ru55": 2.09}, "bonded_neighbours_Å": {"Ru54": "N66 2.09, 9 Ru at 2.59 to 2.76", "Ru55": "N66 2.09, 9 Ru at 2.59 to 2.77", "C65": "H69 1.10, H70 1.10, N66 1.44, Ru50 2.12", "N66": "C65 1.44, C67 1.46, Ru54 2.09, Ru55 2.09", "H68": "Ru50 1.83, Ru62 1.91, Ru61 1.92"}, "bader_charges_e": {"Ru54": 0.16, "Ru55": 0.16, "C65": 0.19, "N66": -1.09, "H68": -0.27}, "work_function_eV": 4.54, "dipole_e_Å": 0.36, "other_bonds_since_the_reactants": "Ru50–C65, Ru61–H68 and Ru62–H68 formed"}]}, "structures": {"about": "Positions in Å of the reacting groups and the atoms that hold them, with the vacuum along +z. The slab is periodic in its plane, so two bonded atoms may be printed a cell apart. The minima and saddles are r²SCAN+rVV10's.", "the path's start": "Ru50 -0.03 3.10 12.29; Ru54 2.68 3.16 12.37; Ru55 1.37 5.41 12.36; Ru61 -1.36 0.76 12.30; Ru62 -2.72 3.12 12.30; C65 0.99 3.70 14.91; N66 2.02 4.29 14.05; C67 3.03 4.88 14.93; H68 0.18 3.19 14.35; H69 1.42 2.92 15.55; H70 0.51 4.47 15.52", "the saddle": "Ru50 -0.04 3.11 12.39; Ru54 2.69 3.16 12.36; Ru55 1.38 5.43 12.35; Ru61 -1.36 0.75 12.30; Ru62 -2.73 3.12 12.30; C65 0.68 3.53 14.46; N66 1.88 4.21 13.99; C67 2.72 4.68 15.10; H68 -0.19 2.47 13.89; H69 0.96 2.77 15.20; H70 -0.04 4.23 14.92", "the path's end": "Ru50 -0.02 3.11 12.40; Ru54 2.70 3.16 12.36; Ru55 1.39 5.44 12.35; Ru61 -1.36 0.75 12.31; Ru62 -2.73 3.13 12.31; C65 0.74 3.56 14.32; N66 1.96 4.25 13.98; C67 2.77 4.72 15.10; H68 -1.35 2.34 13.38; H69 0.94 2.64 14.89; H70 0.04 4.20 14.88"}, "run_times": ["search for the lowest product with the learned potential PET-MAD and D3(BJ), 2 runs (73 to 74 atoms): 237 to 270 s each on 16 vCPUs (AMD EPYC, Intel Xeon).", "first guesses at the step's saddles with the learned potential PET-MAD and D3(BJ), 2 runs (73 to 74 atoms): 249 to 262 s each on 16 vCPUs (AMD EPYC, Intel Xeon).", "relaxations with a learned potential, and not DFT, 2 runs (73 atoms): 7 to 22 s each on one shared H100.", "checks of the proposed structures with the learned potential PET-MAD and D3(BJ), 3 runs (73 to 74 atoms): 20 to 50 s each on 8 vCPUs (AMD EPYC, Intel Xeon).", "r²SCAN+rVV10 relaxation in our DFT code, with the learned potential PET-MAD choosing the steps, 10 runs (64 to 73 atoms): 63 to 511 s each on 16 vCPUs (AMD EPYC, AMD EPYC 9755, Intel Xeon).", "r²SCAN+rVV10 single point in our DFT code, with a search for lower electronic states, 13 runs (64 to 73 atoms): 371 to 2,083 s each on 16 vCPUs (AMD EPYC, Intel Xeon).", "r²SCAN+rVV10 relaxation of a molecule in our DFT code, with the learned potential PET-MAD choosing the steps (10 atoms): 24 s on 8 vCPUs (AMD EPYC).", "r²SCAN+rVV10 single point of a molecule in our DFT code, with a search for lower electronic states (10 atoms): 20 s on 8 vCPUs (AMD EPYC).", "search for the step's paths with the learned potential PET-MAD and D3(BJ) (73 atoms): 1,368 s on 16 vCPUs (AMD EPYC).", "searches for saddles and their ends with a learned potential, and not DFT, 3 runs (73 atoms): 8 to 42 s each on one shared H100.", "turning groups about their bonds, with no energies: 2 s on 4 vCPUs (AMD EPYC).", "r²SCAN+rVV10 search for saddles and their ends in our DFT code, with the learned potential PET-MAD choosing the steps (73 atoms): 2,802 s on 16 vCPUs (AMD EPYC).", "rev-vdW-DF2 single point in our DFT code, with a search for lower electronic states (73 atoms): 297 s on 16 vCPUs (AMD EPYC).", "RPBE single point in our DFT code, with a search for lower electronic states (73 atoms): 215 s on 16 vCPUs (AMD EPYC).", "rev-vdW-DF2 single points on 2 structures in our DFT code, with a search for lower electronic states (73 atoms): 972 s on 16 vCPUs (Intel Xeon).", "RPBE single points on 2 structures in our DFT code, with a search for lower electronic states (73 atoms): 399 s on 16 vCPUs (AMD EPYC).", "r²SCAN+rVV10 force constants by finite differences in our DFT code, 3 runs (73 atoms): 1,367 to 3,034 s each on 16 vCPUs (AMD EPYC, Intel Xeon)."]}